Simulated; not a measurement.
{"formula": "V0.25Ti0.75O2", "space_group": "Pmma", "property": "random alloy", "of": {"alloy": "V1-xTixO2", "x": 0.75}, "method": {"name": "r²SCAN+U (U = 1.4 eV on Ti and 1 eV on V) on a special quasirandom cell of 48 atoms, at 0 K and without the entropy of mixing; the gap is HSE06's without spin–orbit coupling, from that cell's highest filled level to its lowest empty one", "program": "The DFT code, and icet 4.0 for the arrangement", "known_error": "In our tests on seven magnetic oxides of Ti or V, HSE06's gap was 0.9 to 2.2 eV wider than the measured one."}, "notes": ["The gap is that of one small arrangement, whose outermost levels may lie on a few atoms, so it can differ in a larger cell.", "HSE06 can hold up the moments of an open d shell, and open a false gap in a compound that is really a metal, or make a real gap far too wide.", "r²SCAN+U can choose the wrong magnetic order for an end member, or give one to a crystal that really has none.", "The cell holds only 4 V atoms, so it is a rough stand-in for a random alloy.", "The distances are means over each shared site's 6 nearest atoms.", "V is spread evenly over 2 kinds of site, though real atoms may prefer one.", "The formation energy is relative to Ti's fitted energy, V's fitted energy and O₂'s fitted energy.", "The TiO₂ on the hull lies 8 meV per atom below its usual form, which is in space group P4_2/mnm (COD 9001681)."], "caution": "Some of these results are doubtful; see the notes after them.", "values": {"band_gap_eV": 2.22, "mixing_energy_meV_per_atom": 9.5, "interaction_parameter_eV_per_shared_site": 0.153, "formation_energy_eV_per_atom": -3.074, "net_spin_moment_μB_per_atom": 0.08, "mean_sizes_of_spin_moments_in_atomic_spheres_μB": {"V": 0.79}, "density_g_per_cm3": 4.33, "volume_Å3_per_atom": 10.31, "volume_above_vegards_law_percent": 0.1, "mean_nearest_neighbour_distances_Å": {"V–O": 1.94, "Ti–O": 1.96}}, "structure": {"cell": {"a": 6.46, "b": 2.969, "c": 6.45}, "sites": [[{"V": 0.25, "Ti": 0.75}, "2e", 0.25, 0, 0.2443], [{"V": 0.25, "Ti": 0.75}, "2f", 0.25, 0.5, 0.7452], ["O", "2e", 0.25, 0, 0.5523], ["O", "2e", 0.25, 0, 0.9467], ["O", "4j", 0.0528, 0.5, 0.2498]], "relaxed_in": "r²SCAN+U", "starting_structure": "one between the relaxed VO2 and TiO2, both begun in the structure of VO2, which is a calculated one from the Materials Project"}, "ground_state": {"method": "r²SCAN+U", "program": "dft", "energy_above_hull_meV_per_atom": 16}, "notes_on_the_results": {"notes": ["By a learned potential, TiO2 would distort in this structure and gain 1 meV per atom. Its energy and volume leave that out, while the alloy's cell was free to distort, so the mixing energy may be too low, and the departure from Vegard's law may be the distortion's.", "Among measured and predicted phases the hull is of TiO2 (I4_1/amd) and VO2 (Pbca), and lies 6 meV per atom below the end members in this structure, from which the mixing energy is taken.", "The cell's spins were started in the ferromagnetic order that was found for VO2, with its ions' orbitals filled as in the end members. No other start was tried, so a lower state may exist, and a real alloy's spins may be disordered. The mixing energy is taken from each end member's own lowest state, which for TiO2 has no moments.", "A U can give moments to a compound with one d electron that really has none, as it does the metal SrVO₃, and VO₂, whose ions really pair. An end member here has similarly small moments, so the alloy's values may share that doubt.", "The structure is the supercell's average, in VO2's symmetry, and the atoms lie up to 0.09 Å from its sites. A learned potential took the relaxation's first steps, and DFT finished it.", "Another structure of this formula, one from the Materials Project in space group P6_3mc, lies 106 meV per atom above the crystal."]}, "run_times": {"this_property": ["r²SCAN+U single point, 29 runs: from 2 s (6 atoms, 300 k-points, light settings) to 67 s (24 atoms, 100 k-points, spin-polarised, light settings) on 4 vCPUs, summing to 11 min.", "r²SCAN+U single point, 8 runs (spin-polarised): from 7 s (24 atoms, 80 k-points, light settings) to 5.3 min (48 atoms, 84 k-points) on 16 vCPUs (AMD EPYC), summing to 7.2 min.", "r²SCAN+U search for the lowest filling of the orbitals, 2 runs (spin-polarised, light settings): 24 s (24 atoms, 18 k-points) and 33 s (6 atoms, 54 k-points) on 4 vCPUs (AMD EPYC).", "r²SCAN+U relaxation, 4 runs: from 16 s (6 atoms, 648 k-points, 6 steps) to 89 s (24 atoms, 30 k-points, 6 steps) on 4 vCPUs (AMD EPYC), summing to 2.5 min.", "r²SCAN+U relaxation, 6 runs: from 13 s (24 atoms, 36 k-points, 5 steps) to 7.8 min (48 atoms, 50 k-points, spin-polarised, 4 steps) on 16 vCPUs (AMD EPYC), summing to 14 min.", "r²SCAN+U single point with band energies, 4 runs (spin-polarised): from 15 s (12 atoms, 330 k-points, bands at 197 k-points) to 11 min (48 atoms, 84 k-points, bands at 149 k-points) on 16 vCPUs (AMD EPYC), summing to 19 min.", "r²SCAN+U single point with band energies, 3 runs: from 6 s (6 atoms, 576 k-points, bands at 13 k-points) to 56 s (12 atoms, 330 k-points, bands at 7 k-points, spin-polarised) on 4 vCPUs (AMD EPYC), summing to 71 s.", "The learned potential PET-MAD, first guess at the structure, which DFT may not use (24 atoms): 10 s on 4 vCPUs (Intel Xeon).", "The learned potential PET-OMat, relaxations of the shaken end members, with the choice of their supercell (48 atoms): 24 s on 4 vCPUs (Intel Xeon).", "icet and the learned potential PET-OMat, search for a special quasirandom structure, and its relaxation to start DFT from (48 atoms): 25 s on 4 vCPUs (Intel Xeon).", "r²SCAN+U relaxation, unconverged (48 atoms, 50 k-points, spin-polarised, 6 steps): 11 min on 16 vCPUs (AMD EPYC).", "HSE06 single point with band energies (48 atoms, 16 k-points, bands at 4 k-points, spin-polarised): 17 min on 32 vCPUs (AMD EPYC).", "Together these used 24 vCPU-hours.", "Its runs, timed or not, include those on its pure end members."]}}